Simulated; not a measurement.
{"formula": "LiTl2RhCl6", "space_group": "P-3m1", "property": "band gap", "method": {"name": "HSE06, without phonons or spin–orbit coupling, but for the values that name the coupling", "program": "dft", "known_error": "In our tests on 13 compounds of Ru, Rh or Os without moments, to which it gave under 2.3 eV, HSE06's gap was always wider than the measured one, by 0.35 eV on average."}, "notes": ["If this gap lies between the filled and the empty d levels of Rh, excitations within that shell can absorb light far below it.", "HSE06's band edges were sought on its k-mesh, at points where the ground state's bands lie at or near their edges, and where its own levels pointed to a narrower gap. So a place that symmetry doesn't fix is usually taken from those bands, and is only rough.", "The change that spin–orbit coupling makes to the gap is from HSE06 made self-consistent with it.", "In our tests on five halides of Tl or Pb, HSE06's gap with the coupling was 0.4 to 1.0 eV narrower than the measured one.", "Coordinates of k are in the reciprocal axes of the conventional cell."], "structure": {"cell": {"a": 6.807, "c": 5.9}, "sites": [["Li", "1a", 0, 0, 0], ["Tl", "2d", "1/3", "2/3", 0.2853], ["Rh", "1b", 0, 0, 0.5], ["Cl", "6i", 0.1624, 0.8376, 0.7303]], "relaxed_in": "r²SCAN+rVV10", "starting_structure": "a calculated one, made by putting other elements into a structure from the Materials Project or the Crystallography Open Database and relaxing it with the learned potential PET-OMat"}, "values": {"band_gap_eV": 3.04, "gap_type": "indirect", "valence_top_at": "near k = (0.37, 0.25, 0)", "conduction_bottom_at": "L", "least_direct_gap_eV": 3.15, "least_direct_gap_at": "M", "band_gap_with_spin_orbit_eV": 2.98, "least_direct_gap_with_spin_orbit_eV": 3.13}, "ground_state": {"method": "r²SCAN+rVV10", "program": "dft", "energy_above_hull_meV_per_atom": 0, "band_gap_eV": 1.85, "band_gap_with_spin_orbit_eV": 1.79, "magnetic_order": "none"}, "run_times": {"this_property": ["HSE06 single point with band energies, 2 runs (10 atoms): 9 s (18 k-points, bands at 3 k-points) and 11 s (48 k-points, bands at 1 k-point) on 16 vCPUs (AMD EPYC).", "HSE06+SOC single point with band energies (10 atoms, 18 k-points, bands at 3 k-points): 43 s on 16 vCPUs (AMD EPYC).", "Together these used 17 vCPU-minutes."]}}